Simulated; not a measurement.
{"formula": "Ni3Sn2", "space_group": "R-3m", "property": "optical response and colour of a metal", "method": {"name": "r²SCAN", "program": "dft", "known_error": "In our tests on 21 metals, its reflectance near 633 nm missed the measured one by 4 percentage points in the median, but by 19 to 28 in copper, TiN and AuAl₂, and in an earlier test by 38 in VN."}, "notes": ["The spectrum is that of independent particles, without local fields or spin–orbit coupling. The free electrons' damping isn't calculated, but taken as 0.1 eV. The transitions between bands are smeared by 0.1 eV, and their lifetimes, which would smooth peaks and dips, are left out.", "A reflectance is a flat surface's at normal incidence, and the colour is that of its mirror reflection in daylight. They and ε are means over polarisations. The film is free-standing and has that mean ε, and the sunlight is AM1.5G. The sphere is far smaller than the wavelength, and a value for a range is a mean over photon energy. The dip is the lowest clear local minimum from 390 to 750 nm, and its place is only rough.", "The lowest plasmon is taken as the first energy at which ε₁ rises through zero with an ε₂ under 2, or under 5 if that zero is sharp. The strongest peak of energy loss can lie far higher. Over 8 eV ε₁ often grazes zero, so the plasmon can be many eV wide, and another zero could have counted. Its energy hasn't been tested against measurement."], "caution": "The crystal's structure or ground state is in some doubt; see the notes after the results.", "values": {"unscreened_plasma_energy_of_free_electrons_eV": 2.69, "least_unscreened_plasma_energy_over_polarisations_eV": 2.62, "polarisation_of_plasmon_and_onset": "none, as they are those of the mean ε", "lowest_plasmon_eV": 15.48, "interband_onset_eV": null, "reflectance_percent": {"450 nm": 41, "550 nm": 53, "633 nm": 62, "650 nm": 63}, "permittivity_at_633_nm": {"ε1": -8.8, "ε2": 16}, "dip_in_reflectance": {"wavelength_nm": 400, "reflectance_percent": 37}, "interband_ε2": {"0.5 eV": 61, "0.75 eV": 64, "1 eV": 51, "1.25 eV": 48, "1.5 eV": 34, "2 eV": 15, "3 eV": 9.2, "5 eV": 10}, "plasmonic_quality_−ε1/ε2_at_633_nm": 0.55, "colour_CIELAB": {"L*": 78, "a*": 3, "b*": 13, "C*": 14}, "sunlight_absorbed_by_an_opaque_piece_percent": 40, "daylight_through_a_10_nm_film_percent": 35, "width_of_hyperbolic_range_eV": 0.0, "absorption_of_a_small_sphere_in_water_um2_per_um3": {"400 to 700 nm": 20, "700 to 1350 nm": 4.0}, "mean_interband_ε2_from_800_to_2500_nm": 51}, "structure": {"cell": {"a": 5.219, "c": 19.551}, "sites": [["Ni", "18h", 0.1608, 0.8392, 0.4415], ["Sn", "6c", 0, 0, 0.117], ["Sn", "6c", 0, 0, 0.33]], "relaxed_in": "r²SCAN", "starting_structure": "a guess, made by putting other elements into another crystal's structure, and relaxing or resizing it with learned potentials"}, "ground_state": {"method": "r²SCAN", "program": "dft", "energy_above_hull_meV_per_atom": 30, "magnetic_order": "none"}, "notes_on_the_results": {"notes": ["The free electrons' plasma energy is 2.69 eV (2.6 across c and 2.8 along c). The mean ε₁ first rises through zero at 0.30 eV, but with an ε₂ of 90 that is too damped to count as a plasmon. The lowest zero that is sharp, or has little loss, is the plasmon at 15.48 eV.", "Up to 8 eV, the mean ε₂ of the transitions between bands has a local peak of 12 at 3.6 eV. It is already over 1 at 0.3 eV, the lowest energy that is looked at, so no onset is given. A clear window, in which it stays under 1 just above the plasmon, is looked for only where the plasmon lies under 5 eV.", "At 633 nm, by axis, ε is −4.6 + 15i across c and −17 + 18i along c. Depending on the polarisation, it reflects 56% across c and 74% along c, a contrast of 18 points.", "The absorption of a small sphere of it in water has no strong, clear peak between 0.5 and 5 eV, but rises to 49 μm² per μm³ by 5 eV. The sphere's plasmon needs ε₁ near −3.5 and a small ε₂.", "From 2.31 eV to 3.04 eV, ε₁ is negative for one polarisation and positive for another, and that is the widest of several such stretches. But to count as hyperbolic it has to be larger in size than ε₂ in both, and no such range is 0.05 eV wide. Within that stretch it comes nearest at 2.79 eV, where ε is 2.9 + 9.9i across c and −2.4 + 8.1i along c.", "The remaining notes are on the crystal's structure and ground state.", "The crystal lies 30 meV per atom above another structure of this formula, one from the Materials Project in space group Pnma."]}, "run_times": {"this_property": ["r²SCAN single point with independent-particle optics (10 atoms, 500 k-points, 160 bands, k·p interpolation between the k-points): 2.3 min on 4 vCPUs (Intel Xeon)."]}}